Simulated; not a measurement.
{"formula": "CuSnOS", "space_group": "P4/nmm", "property": "Mössbauer parameters", "of": {"nucleus": "119Sn"}, "method": {"name": "r²SCAN+rVV10", "program": "dft", "known_error": "In our tests its isomer shifts missed 27 measured ones by 0.12 mm/s on average, and its splittings were typically a quarter off, and too large for tin(II)."}, "notes": ["The parameters are for atoms at rest. Velocities are for the γ ray of 23.87 keV. The splitting has the sign of eQVzz, for the excited level's tabulated quadrupole moment Q of −132 mb (Stone, IAEA, INDC(NDS)-0833, 2021).", "The isomer shift is against CaSnO₃ or SnO₂, from the density at the nucleus by a straight line that is fitted to the measured shifts of 27 sites. How well it ranks similar crystals hasn't been tested.", "Spin–orbit coupling is left out, which can move the gradients at and beside Sn. In our tests it moved some heavy elements' by next to nothing, and Bi's in Bi₂Se₃ by over half."], "values": {"sites": {"Sn": {"isomer_shift_mm_per_s": 2.61, "quadrupole_splitting_mm_per_s": 2.13, "Vzz_1e21_V_per_m2": -25.7, "asymmetry": 0, "Vzz_axis": "along c"}}}, "structure": {"origin_choice": 2, "cell": {"a": 3.526, "c": 12.693}, "sites": [["Cu", "2c", 0.25, 0.25, 0.4201], ["Sn", "2c", 0.25, 0.25, 0.902], ["O", "2a", 0.75, 0.25, 0], ["S", "2c", 0.25, 0.25, 0.6015]], "relaxed_in": "r²SCAN+rVV10", "starting_structure": "a calculated one from the Open Quantum Materials Database"}, "ground_state": {"method": "r²SCAN+rVV10", "program": "dft", "energy_above_hull_meV_per_atom": 359, "magnetic_order": "none"}, "notes_on_the_results": {"notes": ["By Löwdin's projections, Sn's valence shell holds 1.55 s and 1.61 p electrons, of which the p orbital along the axis of Vzz holds 0.78 electrons, and the two across it 0.42 each on average. These counts move charge from anions to cations, so they compare only between sites with like neighbours, and to about 0.03 electron. In our tests such counts followed large changes of a gradient, but not always those of about 10%. In a few test crystals an s electron was worth about +3.6 mm/s of shift, and a p electron −0.4."]}, "run_times": {"this_property": ["r²SCAN+rVV10 single point with electric field gradients, 2 runs (8 atoms): 9 s (1,176 k-points) and 15 s (2,592 k-points) on 16 vCPUs (AMD EPYC).", "r²SCAN+rVV10 single point (8 atoms, 588 k-points): 31 s on 4 vCPUs (AMD EPYC).", "Together these used 8.5 vCPU-minutes."]}}